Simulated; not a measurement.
{"formula": "SnGe2Si", "space_group": "I-42d", "property": "surface energy and band edges", "of": {"face": "(1 0 1)", "terminations": ["Ge, with Sn at 0.65 Å beneath it as cut", "Sn, with Ge at 0.83 Å beneath it as cut"]}, "method": {"name": "r²SCAN on a slab, with HSE06 for the band edges that are marked so", "program": "dft", "known_error": "In our tests on ten faces, ionisation energies were on average 0.4 eV off in HSE06 and 0.8 in r²SCAN, and up to 1.1 and 1.7 too low (MgO), and seven faces' affinities 0.3 and 0.4 eV off on average, and up to 0.9 and 1.2; the surface energy is untested."}, "notes": ["The band edges are the crystal's own, and leave out the face's states in the gap, which either side may hold.", "The cut breaks 7.9 Sn–Ge (2.64 Å) and 2.6 Ge–Si (2.41 Å) bonds per nm², for the two new faces together.", "The slab's two sides differ, so its energy and stress are their means, and any pair of numbers is in the order of the terminations.", "The slab is bare and stoichiometric. A learned potential (PET-OMat) chose its cut and starting positions, from which r²SCAN relaxed it, with its middle held. A reconstruction may have been missed.", "The values leave out spin–orbit coupling."], "caution": "Some of these results are doubtful; see the notes after them.", "values": {"mean_surface_energy_J_per_m2": 1.08, "ionisation_energy_eV": [4.43, 4.33], "electron_affinity_eV": [3.75, 3.66], "ionisation_energy_hse06_eV": [4.51, 4.43], "electron_affinity_hse06_eV": [3.55, 3.47], "empty_surface_states_below_conduction_bottom_eV": 0.51, "mean_tensile_surface_stress_averaged_over_directions_N_per_m": 2.4, "outer_atoms_move_out_from_slab_middle_A": [{"Ge": -0.11}, {"Sn": 0.02}]}, "structure": {"cell": {"a": 5.837, "c": 11.575}, "sites": [["Sn", "4a", 0, 0, 0], ["Ge", "8d", 0.2837, 0.25, 0.125], ["Si", "4b", 0, 0, 0.5]], "relaxed_in": "r²SCAN", "starting_structure": "a calculated one from the Alexandria database", "slab": {"atoms": 32, "thickness_A": 20.8, "surface_cell": {"a": 5.84, "b": 7.11, "gamma": 114.2}}}, "ground_state": {"method": "r²SCAN", "program": "dft", "energy_above_hull_meV_per_atom": 38, "magnetic_order": "none"}, "notes_on_the_results": {"notes": ["Relaxing moves Ge atoms by up to 1.0 Å, so the values are of a face that has rearranged, and may no longer end as it was cut.", "Another cut of this face gives 1.07 J/m².", "The remaining notes are on the crystal's structure and ground state.", "At its size, the gap in r²SCAN is typically 20 to 40% too narrow, by our tests, and can be under half the real one."]}, "run_times": {"this_property": ["The learned potential PET-OMat, first guess at the structure, which DFT may not use (8 atoms): 7 s on 4 vCPUs (AMD EPYC).", "The learned potential PET-OMat, screening and relaxations of candidate slabs, 3 runs (at most 128 atoms): from 51 s (1 face) to 6.2 min (13 faces) on 16 vCPUs, summing to 8.0 min.", "r²SCAN single point, 13 runs (cell with vacuum): from 18 s (48 atoms, 6 k-points) to 2.0 min (32 atoms, 100 k-points) on 16 vCPUs (AMD EPYC), summing to 10 min.", "r²SCAN single point, 6 runs: from 17 s (8 atoms, 140 k-points) to 1.7 min (8 atoms, 1,040 k-points) on 4 vCPUs (AMD EPYC), summing to 4.7 min.", "r²SCAN single point, 6 runs: from 7 s (8 atoms, 150 k-points) to 4.4 min (24 atoms, 64 k-points, cell with vacuum) on 4 vCPUs, summing to 8.7 min.", "r²SCAN single point (24 atoms, 25 k-points, cell with vacuum): 17 s on 16 vCPUs (AMD EPYC).", "r²SCAN relaxation in a fixed cell (24 atoms, 16 k-points, cell with vacuum, 6 steps): 4 s on one H100 GPU.", "r²SCAN relaxation in a fixed cell, 2 runs (cell with vacuum): 2.1 min (24 atoms, 16 k-points, 4 steps) and 2.9 min (48 atoms, 8 k-points, 6 steps) on 4 vCPUs (Intel Xeon 6975P-C).", "r²SCAN relaxation in a fixed cell (24 atoms, 36 k-points, cell with vacuum, 4 steps): 65 s on 16 vCPUs (AMD EPYC).", "r²SCAN relaxation in a fixed cell, 7 runs (cell with vacuum): from 32 s (24 atoms, 16 k-points, 7 steps) to 97 s (40 atoms, 36 k-points, 6 steps) on 16 vCPUs (AMD EPYC), summing to 6.7 min.", "r²SCAN single point with band energies, 4 runs (cell with vacuum): from 54 s (32 atoms, 20 k-points, bands at 29 k-points) to 2.2 min (64 atoms, 15 k-points, bands at 18 k-points) on 16 vCPUs (AMD EPYC), summing to 6.1 min.", "r²SCAN single point with band energies, 2 runs (8 atoms, bands at 1 k-point): 7 s (75 k-points) and 8 s (5×5×5 k-mesh) on 4 vCPUs (AMD EPYC).", "HSE06 single point with band energies (8 atoms, 75 k-points, bands at 5 k-points): 19 s on 16 vCPUs (AMD EPYC).", "HSE06 single point, 5 runs (cell with vacuum): from 38 s (24 atoms, 9 k-points) to 2.8 min (48 atoms, 6 k-points) on 16 vCPUs (AMD EPYC), summing to 8.1 min.", "Together these used 12 vCPU-hours and 4 s of an H100.", "These runs were for 5 cuts of its faces together."]}}